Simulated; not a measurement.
{"formula": "CrS2IO8", "space_group": "C2/m", "property": "refractive index and optical absorption", "method": {"name": "r²SCAN+U by independent particles, moved to HSE06's gap, without excitons, local fields, phonons or spin–orbit coupling", "program": "dft", "known_error": "We have no test on magnets, and in our tests on 54 other crystals with direct gaps over 1.2 eV, it missed the refractive index measured below the gap by 3% on average."}, "notes": ["In a magnet one shift for all transitions is crude, and those within an ion's own shell, which colour many such crystals, are missing. If p, d or f levels of I form a band edge, spin–orbit coupling mixes them, which can brighten a weak or forbidden transition, though not one that parity forbids, and can shrink the spread between polarisations.", "Spin–orbit coupling, which is left out, narrows the band gap by an estimated 0.16 eV, and may move the onsets by as much.", "The onsets share the error of HSE06's gap. In our tests on 44 magnetic insulators of 3d metals, HSE06 missed the measured gap, mostly an edge of absorption, by 0.7 eV on average, and was usually too wide.", "The remaining notes are on the crystal's structure and ground state.", "In our tests on oxides, the gap in r²SCAN with a U missed measured ones by 0.5 eV on average, and was about as often too wide as too narrow.", "With spin–orbit coupling a gap in r²SCAN+U is usually too narrow, so it needn't be nearer the real one than the gap without.", "r²SCAN+U can choose the wrong magnetic order, or give one to a crystal that really has none."], "structure": {"cell": {"a": 8.548, "b": 5.152, "c": 8.863, "beta": 101.97}, "sites": [["Cr", "2a", 0, 0, 0], ["S", "4i", 0.3133, 0, 0.8195], ["I", "2c", 0, 0, 0.5], ["O", "4i", 0.2002, 0, 0.9231], ["O", "4i", 0.2381, 0, 0.6539], ["O", "8j", 0.0843, 0.267, 0.1537]], "relaxed_in": "r²SCAN+U (U = 1 eV on Cr)", "starting_structure": "a calculated one from the Alexandria database"}, "values": {"refractive_index_at_long_wavelengths": 1.74, "electronic_permittivity": 3.04, "refractive_index_at_589_nm": 1.78, "refractive_index_at_589_nm_by_polarisation": {"at 32° from c": 1.7, "along b": 1.72, "at 44° from a": 1.93}, "birefringence_at_long_wavelengths": 0.201, "birefringence_at_589_nm": 0.23, "abbe_number": 22, "onset_of_direct_absorption_at_1_per_μm_eV": 3.2, "onset_above_band_gap_eV": 0.23, "onset_of_direct_absorption_at_10_per_μm_eV": 5.08, "direct_absorption_at_589_nm_per_μm": 0, "efficiency_of_an_ideal_solar_cell_0.5_μm_thick_by_direct_absorption_percent": 2.6}, "ground_state": {"method": "r²SCAN+U", "program": "dft", "energy_above_hull_meV_per_atom": 48, "magnetic_order": "antiferromagnetic"}, "notes_on_the_results": {"notes": ["Every transition is moved up by 1.05 eV, which makes the least direct gap 2.97 eV, as in HSE06. That is also its band gap, to within 0.02 eV.", "The transition across r²SCAN+U's least direct gap is forbidden or nearly so: its Kane energy 2|p|²/m is under 0.01 eV. The first transition at that point whose mean Kane energy is 1 eV or more lies 2.18 eV higher.", "Some polarisation reaches 1 per μm at 3.16 eV, and at 3.29 eV all of them do, a spread of 0.13 eV. The first polarisation lies at 53° from c and the last at 35° from a, 89° apart.", "Up to 10 eV, the mean ε₂, smoothed by 0.1 eV, has 7 peaks, of which the lowest in energy and the most prominent are 0.70 at 3.5 eV, 1.9 at 5.3 eV, 2.3 at 7.1 eV and 2.3 at 8.3 eV.", "Sunlight (AM1.5G) offers 2.1 mA/cm² above the band gap of 2.96 eV, of which a film 500 nm thick on a mirror, with no reflection at its front, absorbs 1.1. With only the radiative loss of a perfect absorber with that gap, a film's efficiency would be 2.6%."]}, "run_times": {"this_property": ["HSE06 single point with band energies (24 atoms, 20 k-points, bands at 7 k-points, spin-polarised): 57 s on 16 vCPUs (Intel Xeon).", "r²SCAN+U single point with independent-particle optics (24 atoms, 120 k-points, 180 bands, k·p interpolation between the k-points, spin-polarised): 3.5 min on 16 vCPUs (Intel Xeon).", "r²SCAN+U single point with independent-particle optics (24 atoms, 120 k-points, 1 k-point for the optics, 46 empty bands, spin-polarised): 39 s on 16 vCPUs (AMD EPYC).", "Together these used 82 vCPU-minutes."]}}